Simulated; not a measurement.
{"formula": "Nb3Zn2N", "space_group": "P4_132", "property": "plasma frequency and Fermi velocity", "method": {"name": "r²SCAN", "program": "The DFT code and BoltzTraP2 26.3.1", "known_error": "In our tests on 28 metals, its plasma frequencies missed the measured ones by 13% in the median and were mostly too high, most of all in the magnets Fe and FeSn, at 1.7 and 2.6 times the measured."}, "notes": ["BoltzTraP2 interpolated the bands from 408 irreducible k-points. The sums over the Fermi surface are at 300 K, without spin–orbit coupling. The plasma frequency is Drude's, unscreened. All electrons are taken to have one mean free path λ, which isn't calculated. Correlations that make electrons heavier are left out."], "values": {"plasma_frequency_eV": 1.71, "rms_fermi_velocity_1e5_m_per_s": 2.82, "resistivity_times_mean_free_path_1e-16_ohm_m2": 49.4}, "structure": {"cell": {"a": 6.977}, "sites": [["Nb", "12d", 0.125, 0.2077, 0.4577], ["Zn", "8c", 0.0719, 0.0719, 0.0719], ["N", "4a", 0.375, 0.375, 0.375]], "relaxed_in": "r²SCAN", "starting_structure": "a calculated one from the Alexandria database"}, "ground_state": {"method": "r²SCAN", "program": "dft", "energy_above_hull_meV_per_atom": 0, "magnetic_order": "none"}, "notes_on_the_results": {"notes": ["On their own k-mesh, these sums have 0.20 states per eV and atom at the Fermi level."]}, "run_times": {"this_property": ["r²SCAN single point with band energies, 9 runs (24 atoms, 128 k-points): from 12 s (bands at 19 k-points) to 2.8 min (bands at 320 k-points) on 16 vCPUs, summing to 11 min.", "BoltzTraP2, band interpolation and Boltzmann transport, 5 runs (24 atoms, 8 bands): from 2 s (19 irreducible k-points) to 5 s (408 irreducible k-points) on 4 vCPUs (Intel Xeon), summing to 15 s.", "Together these used 2.8 vCPU-hours."]}}